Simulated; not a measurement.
{"formula": "Cu2Mg11O13", "space_group": "C2/m", "property": "electric field gradients and quadrupole couplings", "method": {"name": "r²SCAN", "program": "dft", "known_error": "In our tests on 74 crystals, none a known magnet or with a U, 83 quadrupole couplings lay typically 10% from the measured ones, but small ones can be far off, and in four salts with nearly degenerate d orbitals Fe's Mössbauer splittings were mostly 1.6 to 3 times too large."}, "notes": ["The gradients are for atoms at rest. Vzz is the tensor's principal value of largest size. A coupling is the size of eQVzz/h, for the isotope's tabulated quadrupole moment Q (Stone, IAEA, INDC(NDS)-0833, 2021). A site's number counts its element's sites in the structure's order.", "The gradients are those of the magnetic state, whose order, uneven filling of the orbitals or slight distortion can give a site a gradient or an asymmetry that the structure's symmetry forbids. Where it makes a site's atoms differ, the largest is given. An NQR line leaves out the hyperfine field of that order, which would split it.", "The remaining notes are on the crystal's structure and ground state.", "r²SCAN can choose the wrong magnetic order, or give one to a crystal that really has none."], "caution": "Some of these results are doubtful; see the notes after them.", "values": {"sites": {"Cu": {"Vzz_1e21_V_per_m2": -16.1, "asymmetry": 0.27, "Vzz_axis": "at 89° to its shortest bond (to O)", "isotope": "63Cu", "quadrupole_coupling_size_MHz": 85.4, "highest_NQR_line_MHz": 43.2}, "Mg1": {"Vzz_1e21_V_per_m2": -0.39, "asymmetry": 0.29, "isotope": "25Mg", "quadrupole_coupling_size_MHz": 1.87, "highest_NQR_line_MHz": 0.553}, "Mg2": {"Vzz_1e21_V_per_m2": 0.71, "asymmetry": 0.02, "isotope": "25Mg", "quadrupole_coupling_size_MHz": 3.41, "highest_NQR_line_MHz": 1.02}, "Mg3": {"Vzz_1e21_V_per_m2": 0.67, "asymmetry": 0.06, "isotope": "25Mg", "quadrupole_coupling_size_MHz": 3.22, "highest_NQR_line_MHz": 0.964}, "Mg4": {"Vzz_1e21_V_per_m2": 1.64, "asymmetry": 0.6, "isotope": "25Mg", "quadrupole_coupling_size_MHz": 7.88, "highest_NQR_line_MHz": 2.23}, "Mg5": {"Vzz_1e21_V_per_m2": 1.63, "asymmetry": 0.59, "isotope": "25Mg", "quadrupole_coupling_size_MHz": 7.85, "highest_NQR_line_MHz": 2.22}, "Mg6": {"Vzz_1e21_V_per_m2": -0.4, "asymmetry": 0.18, "isotope": "25Mg", "quadrupole_coupling_size_MHz": 1.94, "highest_NQR_line_MHz": 0.578}, "O1": {"Vzz_1e21_V_per_m2": 0.25, "asymmetry": 0.91, "isotope": "17O", "quadrupole_coupling_size_MHz": 0.152, "highest_NQR_line_MHz": 0.041}, "O2": {"Vzz_1e21_V_per_m2": 0.28, "asymmetry": 0.46, "isotope": "17O", "quadrupole_coupling_size_MHz": 0.172, "highest_NQR_line_MHz": 0.05}, "O3": {"Vzz_1e21_V_per_m2": 5.02, "asymmetry": 0.04, "isotope": "17O", "quadrupole_coupling_size_MHz": 3.11, "highest_NQR_line_MHz": 0.933}, "O4": {"Vzz_1e21_V_per_m2": 5.03, "asymmetry": 0.04, "isotope": "17O", "quadrupole_coupling_size_MHz": 3.12, "highest_NQR_line_MHz": 0.935}, "O5": {"Vzz_1e21_V_per_m2": -0.27, "asymmetry": 0.14, "isotope": "17O", "quadrupole_coupling_size_MHz": 0.167, "highest_NQR_line_MHz": 0.05}, "O6": {"Vzz_1e21_V_per_m2": 7.83, "asymmetry": 0.31, "isotope": "17O", "quadrupole_coupling_size_MHz": 4.85, "highest_NQR_line_MHz": 1.43}, "O7": {"Vzz_1e21_V_per_m2": -0.28, "asymmetry": 0.24, "isotope": "17O", "quadrupole_coupling_size_MHz": 0.171, "highest_NQR_line_MHz": 0.051}}}, "structure": {"cell": {"a": 38.923, "b": 4.165, "c": 3.002, "beta": 91.58}, "sites": [["Cu", "4i", 0.1537, 0, 0.1348], ["Mg", "2a", 0, 0, 0], ["Mg", "4i", 0.0764, 0, 0.0252], ["Mg", "4i", 0.231, 0, 0.2443], ["Mg", "4i", 0.3076, 0, 0.3008], ["Mg", "4i", 0.385, 0, 0.4298], ["Mg", "4i", 0.4617, 0, 0.4871], ["O", "2b", 0, 0.5, 0], ["O", "4i", 0.0382, 0, 0.5135], ["O", "4i", 0.1137, 0, 0.5236], ["O", "4i", 0.1937, 0, 0.7457], ["O", "4i", 0.2692, 0, 0.7585], ["O", "4i", 0.3463, 0, 0.8651], ["O", "4i", 0.4234, 0, 0.9716]], "relaxed_in": "r²SCAN", "starting_structure": "a calculated one from the Materials Project"}, "ground_state": {"method": "r²SCAN", "program": "dft", "energy_above_hull_meV_per_atom": 29, "magnetic_order": "antiferromagnetic"}, "notes_on_the_results": {"notes": ["By Löwdin's projections, Cu's d orbitals hold 9.35 electrons, and dxy + dx²−y² − (dxz + dyz)/2 − dz² is −0.56, with z along the axis of Vzz. These counts move charge from anions to cations, so they compare only between sites with like neighbours, and to about 0.03 electron. A positive imbalance makes Vzz more positive, but uneven p orbitals, which aren't counted, often outweigh it.", "Where the asymmetry is near 1, Vzz's sign and axis say little.", "The remaining notes are on the crystal's structure and ground state.", "The crystal's relaxation began in space group Immm with 26 atoms in the primitive cell, and didn't keep that symmetry.", "Against the structure on which the magnetic orders were first compared, the lowest one's relaxation strains the crystal by up to 3.4% and shifts atoms by up to 0.27 Å.", "Without a U, the gap in r²SCAN of a compound with moments on an open d shell can be several times too narrow."]}, "run_times": {"this_property": ["r²SCAN single point with electric field gradients (104 atoms, 40 k-points, spin-polarised): 1.9 min on 16 vCPUs (AMD EPYC).", "r²SCAN single point (104 atoms, 40 k-points, spin-polarised): 4.7 min on 16 vCPUs (AMD EPYC).", "Together these used 1.8 vCPU-hours."]}}